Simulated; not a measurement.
{"formula": "CoNi9Sb2", "space_group": "P4/mmm", "property": "magnetic ground state among collinear orders", "method": {"name": "r²SCAN", "program": "dft", "known_error": "On metals of V to Ni other than oxides and halides in our tests, it told rightly whether a magnet has a net moment or is an antiferromagnet in 82 of 96, made strong magnets' net moments 14% too large on average, and gave moments to 13 of 22 that have no magnetic order. Its competing phases and elements may have used any of our builds. Put on one zero, their energies agreed within 0.13 meV per atom in nine of ten, but about one magnetic run in fifty ended in another state."}, "notes": ["The moments are spins alone, and a site's is that within a sphere whose radius is about 0.4 of its atom's shortest bond.", "A label such as Ni1 counts that element's sites, in the structure's order.", "The values with spin–orbit coupling rest on a further run, with no atom moved and the spins started along c. All the others leave it out.", "Moments that are too large can reverse the polarisation's sign, as they do in iron.", "r²SCAN puts the magnetic metals Cr, Fe and Co too low in energy beside many of their compounds, so one that has been made can seem unstable, most of all where that element is among its competing phases.", "In our tests r²SCAN made most magnetic metals' net moments too large, a few by over half. A weak moment can be several times too large, and even a large one may not be real."], "caution": "Some of these results are doubtful; see the notes after them.", "structure": {"cell": {"a": 3.648, "c": 10.787}, "sites": [["Co", "1a", 0, 0, 0], ["Ni", "1c", 0.5, 0.5, 0], ["Ni", "2e", 0, 0.5, 0.5], ["Ni", "2h", 0.5, 0.5, 0.3309], ["Ni", "4i", 0, 0.5, 0.1531], ["Sb", "2g", 0, 0, 0.3241]], "relaxed_in": "r²SCAN", "starting_structure": "a calculated one from the Alexandria database"}, "values": {"magnetic_order": "ferromagnetic", "kind_of_order_is_decided_in_this_method": false, "net_moment_μB_per_formula_unit": 3.94, "magnetisation_T": 0.32, "site_moments_μB": {"Co": 2.11, "Ni1": 0.8, "Ni2": -0.24, "Ni4": 0.44}, "spin_polarisation_at_fermi_level_percent": -70, "with_spin_orbit": {"sizes_of_spin_moments_μB": {"Co": 2.12, "Ni": {"from": 0.0, "to": 0.81}}, "net_spin_moment_μB_per_formula_unit": 3.97}, "without_it_on_the_same_k_points": {"sizes_of_spin_moments_μB": {"Co": 2.12, "Ni": {"from": 0.0, "to": 0.82}}, "net_spin_moment_μB_per_formula_unit": 3.97}, "list_of_orders": [{"order": "spins opposed in none of the Co–Ni1 pairs at 2.58 Å, none of the Co–Co pairs at 3.65 Å and all at 10.79 Å", "energy_meV_per_magnetic_atom": -0.4}, {"order": "parallel spins", "energy_meV_per_magnetic_atom": 0}, {"order": "spins opposed in 1/4 of the Co–Ni1 pairs at 2.58 Å, half of the Co–Co pairs at 3.65 Å and none at 10.79 Å", "energy_meV_per_magnetic_atom": 55}]}, "ground_state": {"method": "r²SCAN", "program": "dft", "energy_above_hull_meV_per_atom": 52}, "notes_on_the_results": {"notes": ["By their coarse meshes of k-points, the list's energies can be several meV off.", "The polarisation is averaged over about 0.1 eV, and is negative since it favours the minority spin.", "The magnetic order is undecided, since the lowest states are too close to rank with confidence. One of them has opposed spins and no net moment, and the values are for another.", "This is the lowest state found from 13 collinear starts. The list's distances and energies, per magnetic atom, are from rougher runs with fewer k-points, on the structure relaxed from parallel spins. With the two compared states relaxed and with the full k-points, the best other state lies 3.4 meV per magnetic atom higher. The list leaves out further states, from +7.5 up. The atoms that count as magnetic here are all of the Co and 1/9 of the Ni."]}}